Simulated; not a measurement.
{"molecule": "AsF", "what": "The cross section and rate for the ionisation of arsenic monofluoride by electrons, with its polarisability, in the gas", "formula": "AsF", "about": "Each species is calculated as one molecule in vacuum, in its lowest form found. Molecules are chosen to fill series, and some have never been made.", "series": ["The ions of MF, in the gas", "The ions of AsX, in the gas", "The ions of AsOₙF, in the gas", "The ions of AsHₙF, in the gas", "The ions of AsFₙ, in the gas", "The ions of AsFClₙ, in the gas", "The ions of AsFBrₙ, in the gas"], "method": {"structure": "The lowest form found of the neutral, a triplet, from starts that the learned potential OrbMol-v2 proposed. It was relaxed in ωB97X-D3(BJ), in PySCF.", "cross_section": "The binary-encounter-Bethe (BEB) model of Kim and Rudd (Phys. Rev. A 50, 3954), a formula with no fitted constant, on the binding and kinetic energies of Hartree–Fock orbitals from PySCF 2.15.1. Those are in def2-TZVP. The level with the largest share (95%) of the orbital that ωB97X-D3(BJ)'s ion lacks is moved to ωB97M-V's vertical ionisation energy, as is any that lies above that, and the others keep Hartree–Fock's energies, which are often too deep. The rates depend strongly on those levels, so they're rougher than the peak. It's the total over all the ions that a collision gives, but leaves out excitation followed by autoionisation. Orbitals of like energies are listed together. Atoms beyond Ne have that basis uncontracted, and SBKJC core potentials, after Huo and Kim (Chem. Phys. Lett. 319, 576). Ionisation from those cores is left out.", "on_G₀W₀'s_levels": "The same sum, on ωB97X-D3(BJ)'s orbitals in that basis, with their binding energies from PySCF's G₀W₀ (density-fitted, by analytic continuation), and with no level moved. Each estimates a band of the photoelectron spectrum, without spin–orbit coupling, though beyond about 20 eV a real band often breaks up into satellites. Levels that DFT puts deeper than 40 eV only keep DFT's energies, and are marked so. A level's make-up is Löwdin's, in the free atoms' orbitals. Each spin has levels of its own, which only roughly stand for the ion's multiplets.", "dipole_and_polarisability": "ωB97M-V without its VV10 term, in PySCF, with all electrons in x2c-TZVPPall and diffuse functions. The polarisability is the electronic part alone, from the dipole in small static fields."}, "checks_against_measurements": ["On 13 measured peak cross sections of main-group molecules (etchants, CO2 and halides of Si, Ga, Ge and Sn), BEB on Hartree–Fock's levels is off by a mean of 1.54 Å² (20.6%), and it misses the limits that were set beforehand (20% in values, 50% in their differences, and 85% of those with the right sign). Its mean signed error is -9.8%, and its largest is 3.71 Å². Its differences between related molecules are 38% off, and 10 of the 11 that are clearly not zero have the right sign. On those 13, BEB on G₀W₀'s levels is off by 22.7%, and misses the limits too. On 7 more (alcohols, oxides of nitrogen and C2H2), which are too few to judge, the two are off by 12.5% and 20.6%, or 16.1% and 19.5% with a rough value for SiMe4.", "The rates, and the cross sections away from the peak, aren't checked.", "On 240 measured photoelectron bands up to 20 eV, of 50 small closed-shell molecules with no metal (matched in order), G₀W₀ is off by a mean of 0.24 eV (1.6%) and at most 1.0 eV, which passes the limit of 3% that was set beforehand. On 58 measured first bands of closed shells, many with heavy atoms, G₀W₀ is off by a mean of 0.15 eV (1.3%) and at most 0.5 eV, which passes the limit of 3% that was set beforehand. Radicals' aren't checked.", "On 16 measured polarisabilities (of hydrides, halides, three metallocenes and OsO4), ωB97M-V is off by a mean of 0.31 Å³ (3.6%), which passes the limit of 6% that was set beforehand, as do its trends. It had no case like this one, so this counts as unchecked."], "vertical_ionisation_energy_eV": {"ωB97M-V": 9.33, "PBE0-D3(BJ)": 9.5, "r²SCAN-D4": 9.55, "B2GP-PLYP-D3(BJ)": 9.38, "CCSD(T)": 9.42}, "Hartree–Fock_orbitals_[binding_eV,kinetic_eV,electrons]": [[10.0, 20.0, 2, "moved to the ionisation energy"], [14.3, 33.9, 1], [16.4, 57.4, 1], [17.0, 79.6, 2], [18.0, 79.6, 2], [20.4, 53.2, 1], [23.2, 31.1, 1], [42.4, 102.4, 2], [714.9, 1013.4, 2]], "BEB_cross_section_Å²": {"10 eV": 0.136, "12 eV": 0.549, "15 eV": 1.1, "20 eV": 1.98, "30 eV": 3.32, "50 eV": 4.36, "70 eV": 4.58, "100 eV": 4.45, "200 eV": 3.58, "500 eV": 2.14, "1000 eV": 1.31}, "its_peak": {"eV": 73, "Å²": 4.58}, "BEB_rate_coefficient_for_Maxwellian_electrons_m³_per_s": {"kT = 2 eV": {"value": 2.4e-16, "with_the_methods'_highest_and_lowest_ionisation_energies": [2e-16, 2.4e-16]}, "kT = 3 eV": {"value": 1.5e-15, "with_the_methods'_highest_and_lowest_ionisation_energies": [1.4e-15, 1.5e-15]}, "kT = 5 eV": {"value": 8e-15, "with_the_methods'_highest_and_lowest_ionisation_energies": [7.5e-15, 8e-15]}, "kT = 10 eV": {"value": 3.6e-14, "with_the_methods'_highest_and_lowest_ionisation_energies": [3.4e-14, 3.6e-14]}}, "on_G₀W₀'s_levels": {"G₀W₀_levels_[binding_eV,kinetic_eV,electrons,make-up]": [[9.5, 22.8, 2, "90% As 4p"], [14.2, 48.3, 1, "44% F 2p, 38% As 4s"], [15.0, 78.7, 2, "93% F 2p"], [15.3, 60.7, 1, "61% F 2p, 21% As 4s"], [15.7, 77.8, 2, "90% F 2p"], [19.1, 42.2, 1, "53% As 4s, 41% F 2p"], [20.4, 30.2, 1, "71% As 4s, 24% F 2p"], [36.4, 102.4, 2, "88% F 2s"], [673.5, 1012.9, 2, "100% F 1s", "DFT's"]], "BEB_cross_section_Å²": {"10 eV": 0.0794, "12 eV": 0.446, "15 eV": 0.946, "20 eV": 1.96, "30 eV": 3.43, "50 eV": 4.58, "70 eV": 4.84, "100 eV": 4.74, "200 eV": 3.83, "500 eV": 2.3, "1000 eV": 1.41}, "its_peak": {"eV": 75, "Å²": 4.85}, "BEB_rate_coefficient_for_Maxwellian_electrons_m³_per_s": {"kT = 2 eV": 1.9e-16, "kT = 3 eV": 1.3e-15, "kT = 5 eV": 7.6e-15, "kT = 10 eV": 3.6e-14}, "agreement": "Its first level, at 9.55 eV, is 1% above ωB97M-V's vertical ionisation energy without its spin–orbit shift. Its peak is 6% above that on Hartree–Fock's levels, and its rate at kT = 3 eV is 11% below theirs."}, "in_ωB97M-V": {"dipole_moment_D": 1.78, "mean_polarisability_Å³": 4.61}, "atoms_in_ωB97X-D3(BJ)_Å": "As 0.000 0.000 0.000; F -1.621 -0.345 0.541", "run_times": ["ωB97X-D3(BJ) relaxations of a neutral species, with its vibrations, and its single points in four functionals and with spin–orbit coupling, and its ions at that structure, its Hartree–Fock orbitals and its dipole in small fields, in PySCF (2 atoms): 75 s on 4 vCPUs (AMD EPYC).", "ωB97X-D3(BJ) single points of a neutral and its cation, with the neutral's Hartree–Fock orbitals and G0W0 levels, in PySCF (2 atoms): 16 s on 4 vCPUs (AMD EPYC)."]}